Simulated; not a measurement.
{"formula": "Sr3CaNi2", "space_group": "C2/m", "property": "magnetic moments under pressure", "method": {"name": "r²SCAN+rVV10, from cells of slightly less and more volume with the shape and atoms relaxed, at 0 K", "program": "dft", "known_error": "In our tests of r²SCAN on three strongly magnetic metals, the net moment's fall with pressure was within 12% of the measured one in two of them, but three times too small in YFe₂, and in 29 crystals whose d ln m/d ln V was 1 or more, another meta-GGA found no magnetic order in half, and typically differed by a factor of two in the rest."}, "notes": ["Its molecules, chains or layers are only weakly bound to one another, so the modulus, and any slope per GPa, is rough."], "caution": "The crystal's structure or ground state is in some doubt; see the notes after the results.", "values": {"log_moment_slope_with_log_volume": 0.32, "hydrostatic_bulk_modulus_GPa": 15.4}, "structure": {"cell": {"a": 18.445, "b": 4.116, "c": 12.957, "beta": 123.25}, "sites": [["Sr", "4i", 0.0883, 0, 0.4397], ["Sr", "4i", 0.0893, 0, 0.9496], ["Sr", "4i", 0.3349, 0, 0.2431], ["Ca", "4i", 0.3338, 0, 0.7312], ["Ni", "4i", 0.2598, 0, 0.4701], ["Ni", "4i", 0.2597, 0, 0.9711]], "relaxed_in": "r²SCAN+rVV10", "starting_structure": "a calculated one from the Alexandria database"}, "ground_state": {"method": "r²SCAN+rVV10", "program": "dft", "energy_above_hull_meV_per_atom": 62, "magnetic_order": "ferrimagnetic", "kind_of_order_is_decided_in_this_method": false}, "notes_on_the_results": {"notes": ["With 2% less and more volume (steps of 0.02 in ln V), and the shape and atoms relaxed, in the same magnetic order, the pressure changes by +0.32 and −0.29 GPa, which is a bulk modulus of 15.4 GPa. Each 1% of volume changes a by 0.43%, b by 0.14% and c by 0.69%, and the angles too.", "The integral of the spin density's size, which is 0.34 μB per atom, changes by −0.83% when squeezed and by +0.45% when stretched, so d ln m/d ln V is 0.32. The net moment changes by +0.013 and −0.017 μB per formula unit.", "The remaining notes are on the crystal's structure and ground state.", "DFT often gives a metal weak moments that the real one lacks, so this one's may not be real.", "In its magnetic order, a distortion shifts atoms by up to 0.01 Å, which is averaged out in the structure that is given."]}, "run_times": {"this_property": ["r²SCAN+rVV10 relaxation in a fixed cell, 7 runs (24 atoms, 120 k-points, spin-polarised): from 5.0 min (1 step) to 28 min (4 steps) on 16 vCPUs, summing to 88 min."]}}